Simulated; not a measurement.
{"formula": "CaRhSb", "space_group": "Pnma", "property": "optical response and colour of a metal", "method": {"name": "r²SCAN", "program": "dft", "known_error": "In our tests on 21 metals, its reflectance near 633 nm missed the measured one by 4 percentage points in the median, but by 19 to 28 in copper, TiN and AuAl₂, and in an earlier test by 38 in VN."}, "notes": ["The spectrum is that of independent particles, without local fields or spin–orbit coupling. The free electrons' damping isn't calculated, but taken as 0.1 eV. The transitions between bands are smeared by 0.1 eV, and their lifetimes, which would smooth peaks and dips, are left out.", "A reflectance is a flat surface's at normal incidence, and the colour is that of its mirror reflection in daylight. They and ε are means over polarisations. The film is free-standing and has that mean ε, and the sunlight is AM1.5G. The sphere is far smaller than the wavelength, and a value for a range is a mean over photon energy. The dip is the lowest clear local minimum from 390 to 750 nm, and its place is only rough.", "The lowest plasmon is taken as the first energy at which ε₁ rises through zero with an ε₂ under 2, or under 5 if that zero is sharp. The strongest peak of energy loss can lie far higher. Over 8 eV ε₁ often grazes zero, so the plasmon can be many eV wide, and another zero could have counted. Its energy hasn't been tested against measurement."], "caution": "The crystal's structure or ground state is in some doubt; see the notes after the results.", "structure": {"cell": {"a": 7.359, "b": 4.59, "c": 7.707}, "sites": [["Ca", "4c", 0.0125, 0.25, 0.1961], ["Rh", "4c", 0.3162, 0.25, 0.9148], ["Sb", "4c", 0.189, 0.25, 0.5904]], "relaxed_in": "r²SCAN", "starting_structure": "a calculated one from the Open Quantum Materials Database"}, "values": {"unscreened_plasma_energy_of_free_electrons_eV": 3.65, "least_unscreened_plasma_energy_over_polarisations_eV": 2.81, "polarisation_of_plasmon_and_onset": "along b", "lowest_plasmon_eV": 15.29, "interband_onset_eV": null, "reflectance_percent": {"450 nm": 36, "550 nm": 32, "633 nm": 40, "650 nm": 43}, "permittivity_at_633_nm": {"ε1": 0.64, "ε2": 6.8}, "dip_in_reflectance": {"wavelength_nm": 550, "reflectance_percent": 32}, "interband_ε2": {"0.5 eV": 67, "0.75 eV": 38, "1 eV": 23, "1.25 eV": 15, "1.5 eV": 8.6, "2 eV": 6.8, "3 eV": 9.1, "5 eV": 6.2}, "colour_CIELAB": {"L*": 65, "a*": 6, "b*": -3, "C*": 7}, "sunlight_absorbed_by_an_opaque_piece_percent": 47, "daylight_through_a_10_nm_film_percent": 48, "width_of_hyperbolic_range_eV": 0.0, "absorption_of_a_small_sphere_in_water_um2_per_um3": {"400 to 700 nm": 23, "700 to 1350 nm": 9.0}, "mean_interband_ε2_from_800_to_2500_nm": 27}, "ground_state": {"method": "r²SCAN", "program": "dft", "energy_above_hull_meV_per_atom": 14, "magnetic_order": "none"}, "notes_on_the_results": {"notes": ["The free electrons' plasma energy is 3.65 eV (2.8 along a, 4.3 along b and 3.7 along c). The plasmon is given for light polarised along b, where the crystal conducts best. That polarisation's ε₁ first rises through zero at 2.11 eV, but with an ε₂ of 4.4 that is too damped to count as a plasmon. With such a loss a zero counts only if its width is under a fifth of its energy, and this one's width is 0.64 eV. The lowest zero that is sharp, or has little loss, is the plasmon at 15.29 eV.", "Up to 8 eV, the mean ε₂ of the transitions between bands has a local peak of 9.9 at 2.8 eV. For light polarised along b, the ε₂ of the transitions between bands is already over 1 at 0.3 eV, the lowest energy that is looked at, so no onset is given. A clear window, in which it stays under 1 just above the plasmon, is looked for only where the plasmon lies under 5 eV.", "At 633 nm, by axis, ε is 5.7 + 10i along a, −2.1 + 4.5i along b and −1.7 + 6.0i along c. Depending on the polarisation, it reflects 36% along a, 43% along b and 41% along c, a contrast of 6 points by the unrounded values.", "Between 0.5 and 5 eV, a small sphere of it in water absorbs with its most prominent peak at 1.91 eV, where its cross-section for each volume is 29 μm² per μm³ and ε is −2.8 + 4.6i for the polarisation that absorbs most. By 5 eV that cross-section has risen further, to 54. The sphere's plasmon needs ε₁ near −3.5 and a small ε₂.", "From 1.38 eV to 2.11 eV, ε₁ is negative for one polarisation and positive for another, and that is the widest of several such stretches. But to count as hyperbolic it has to be larger in size than ε₂ in both, and no such range is 0.05 eV wide. Within that stretch it comes nearest at 1.93 eV, where ε is 5.3 + 9.9i along a, −2.5 + 4.5i along b and −2.2 + 6.0i along c.", "The remaining notes are on the crystal's structure and ground state.", "Started from a learned potential's guess instead, DFT relaxes the crystal into another form, with space group Pnma and 21.69 Å³ per atom, which is 9 meV per atom lower.", "Another structure of this formula, one from OQMD in space group Pnma too but with its atoms arranged differently, lies 9 meV per atom below the crystal."]}, "run_times": {"this_property": ["r²SCAN single point with independent-particle optics (12 atoms, 224 k-points, 112-point k-mesh for the optics, 200 bands, k·p interpolation between the k-points): 2.7 min on 4 vCPUs (AMD EPYC)."]}}